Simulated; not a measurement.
{"formula": "Cs5Nb2S4Br9", "space_group": "Immm", "property": "orbital make-up of the electronic states", "method": {"name": "r²SCAN+rVV10, with Löwdin's projections of the states", "program": "our DFT code", "known_error": "In our tests on 61 crystals, our DFT code and VASP agreed within 0.05 eV on a centre and 1 point on a share nine times in ten, but another choice of orbitals often changes a share by 10 to 60% of itself, and typically moves a centre by 0.1 eV, or by 0.3 for an early metal's d and 0.7 for a metal's p."}, "notes": ["Our DFT code projects the states on free atoms' orbitals, made orthogonal by Löwdin's method, and our own script averages over energy, so counts and shares are approximate.", "A shell's centre is the mean energy of the middle 80% of its filled states, over all its element's atoms, and its marks are the means around their 10% and 90% points. Its count includes its share of the bonds, so a formally empty shell has one too.", "Energies are from the valence-band top, and states are counted down to −17 eV. A shell may have gaps between its marks, so its centre is a mean and needn't be a level. Weight in a distant band can pull a mark far out, and the centre too.", "The shares of the highest filled and the lowest empty state are means over any states that are degenerate with them. Those within 0.3 eV can differ, since a flatter band nearby can outweigh that state.", "The rest of the states lies in shells that aren't named, such as most elements' outer s, or in no orbital, as between the atoms. Most metals' empty p shells aren't projected on, so their neighbours' counts and shares take in part of that weight.", "The empty d shell of Cs isn't projected on, so the other atoms' shares take in part of that weight.", "These states are calculated without spin–orbit coupling, which would split Br 4p and Cs 5p.", "The remaining notes are on the crystal's structure and ground state.", "The gap in r²SCAN+rVV10 is typically 20 to 30% too narrow, by our tests."], "structure": {"cell": {"a": 7.421, "b": 10.999, "c": 16.465}, "sites": [["Cs", "2a", 0, 0, 0], ["Cs", "8l", 0, 0.2754, 0.3409], ["Nb", "4j", 0.5, 0, 0.4122], ["S", "8n", 0.2389, 0.4085, 0], ["Br", "2b", 0, 0.5, 0.5], ["Br", "8l", 0, 0.2525, 0.1282], ["Br", "8m", 0.2547, 0, 0.2914]], "relaxed_in": "r²SCAN+rVV10", "starting_structure": "a calculated one from the Materials Project"}, "values": {"filled_shells": {"Cs 5p": {"electrons_per_atom": 6.0, "centre_eV": -7.77, "lower_mark_eV": -7.9, "upper_mark_eV": -7.6}, "Nb 4d": {"electrons_per_atom": 3.9, "centre_eV": null, "lower_mark_eV": null, "upper_mark_eV": -0.2}, "S 3p": {"electrons_per_atom": 4.2, "centre_eV": null, "lower_mark_eV": null, "upper_mark_eV": -1.4}, "Br 4p": {"electrons_per_atom": 5.6, "centre_eV": -2.24, "lower_mark_eV": -3.7, "upper_mark_eV": -1.3}}, "shares_within_0.3_eV_of_the_valence_band_top_percent": {"Nb 4d": 68, "Br 4p": 19, "S 3p": 9, "the rest": 4}, "shares_within_0.3_eV_of_the_conduction_band_bottom_percent": {"Nb 4d": 50, "S 3p": 33, "Br 4p": 9, "the rest": 8}, "shares_of_the_highest_filled_state_percent": {"Nb 4d": 68, "Br 4p": 20, "S 3p": 9, "the rest": 3}, "shares_of_the_lowest_empty_state_percent": {"S 3p": 57, "Nb 4d": 34, "Br 4p": 3, "the rest": 6}}, "ground_state": {"method": "r²SCAN+rVV10", "program": "our DFT code", "energy_above_hull_meV_per_atom": 0, "magnetic_order": "none"}, "notes_on_the_results": {"notes": ["Part of Nb 4d lies far down, among the s bands, which pull its lower mark down to −9.6 eV, and can pull its centre too, which comes out at −3.11 eV, so neither is given as a value.", "Part of S 3p lies far down, among the s bands, which pull its lower mark down to −7.4 eV, and can pull its centre too, which comes out at −4.26 eV, so neither is given as a value.", "The highest energy at which Cs 5p holds most of the states is −7.63 eV, and the next band begins 1.60 eV above that."]}, "run_times": {"this_property": ["Our DFT code, r²SCAN+rVV10 single point with density of states (20 atoms, 4×4×4 k-mesh, 9×9×9 k-mesh for the density of states): 90 s on 16 vCPUs (AMD EPYC)."]}}